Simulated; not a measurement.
{"formula": "CdSnSbAs", "space_group": "Cc", "property": "Mössbauer parameters", "of": {"nucleus": "121Sb"}, "method": {"name": "r²SCAN+rVV10", "program": "dft", "known_error": "These runs use's own PAW data, which differ from the ground state's."}, "notes": ["The parameters are for atoms at rest. Velocities are for the γ ray of 37.13 keV. The coupling is eQVzz, for the ground level's tabulated quadrupole moment Q of −543 mb (Stone, IAEA, INDC(NDS)-0833, 2021).", "Spin–orbit coupling is left out, which can move the gradients at and beside Sn and Sb. In our tests it moved some heavy elements' by next to nothing, and Bi's in Bi₂Se₃ by over half."], "caution": "The crystal's structure or ground state is in some doubt; see the notes after the results.", "structure": {"cell": {"a": 8.956, "b": 8.956, "c": 7.596, "beta": 125.35}, "sites": [["Cd", "4a", 0, 0.1384, 0], ["Sn", "4a", 0.0236, 0.3848, 0.5], ["Sb", "4a", 0.1387, 0.1235, 0.7504], ["As", "4a", 0.1379, 0.3772, 0.2497]], "relaxed_in": "r²SCAN+rVV10", "starting_structure": "a calculated one from the Open Quantum Materials Database"}, "values": {"sites": {"Sb": {"isomer_shift_mm_per_s": -0.06, "quadrupole_coupling_mm_per_s": 11.37, "Vzz_1e21_V_per_m2": -25.9, "asymmetry": 0.65, "Vzz_axis": "at 38° to its shortest bond (to Cd)"}}}, "ground_state": {"method": "r²SCAN+rVV10", "program": "dft", "energy_above_hull_meV_per_atom": 10, "magnetic_order": "none"}, "notes_on_the_results": {"notes": ["By Löwdin's projections in the DFT code, Sb's valence shell holds 1.70 s and 3.85 p electrons, of which the p orbital along the axis of Vzz holds 1.56 electrons, and the two across it 1.15 each on average. These counts move charge from anions to cations, so they compare only between sites with like neighbours, and to about 0.03 electron. In our tests such counts followed large changes of a gradient, but not always those of about 10%. In a few test crystals an s electron was worth about −19 mm/s of shift, and a p electron +1.", "The isomer shift is against InSb, from the density at the nucleus by a straight line that is fitted to the measured shifts of 16 sites. How well it ranks similar crystals hasn't been tested.", "The remaining notes are on the crystal's structure and ground state.", "The ground state's bands, in r²SCAN+rVV10, touch or overlap only slightly, and that functional can close a real gap."]}, "run_times": {"this_property": ["r²SCAN+rVV10 single point with electric field gradients (8 atoms, 1,600 k-points): 2.1 min on 16 vCPUs (Intel Xeon).", "r²SCAN+rVV10 single point with electric field gradients on a coarser k-mesh as a check (8 atoms, 800 k-points): 3.2 min on 4 vCPUs (Intel Xeon).", "r²SCAN+rVV10 single point (8 atoms, 147 k-points): 32 s on 4 vCPUs (AMD EPYC).", "Together these used 49 vCPU-minutes."]}}